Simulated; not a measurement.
{"formula": "C13H13NO2", "space_group": "Cc", "property": "spin–orbit splittings at the band edges", "method": {"name": "r²SCAN with spin–orbit coupling", "program": "dft", "known_error": "In our tests on 11 semiconductors with no atom heavier than tellurium, r²SCAN's split-off energies were typically 5% under the measured ones (in Carrier and Wei, arXiv:cond-mat/0403409), while its gaps are usually too narrow, and its spin splittings have had only one test against measurement (Sakano et al., arXiv:1205.3005)."}, "notes": ["The bands, and so the gap, were made self-consistent with spin–orbit coupling, with no atom moved.", "Coordinates of k are in the reciprocal axes of the conventional cell.", "The remaining notes are on the crystal's structure and ground state.", "In a crystal of molecules, the gap in r²SCAN+rVV10 was typically 35 to 45% narrower than by G₀W₀ in our tests."], "values": {"r²SCAN_gap_without_the_coupling_eV": 3.66, "r²SCAN_gap_with_the_coupling_eV": 3.66, "valence_top_at": "near k = (0.42, 0, −0.21)", "conduction_bottom_at": "near k = (0.08, 0.92, 0.33)", "valence_spin_splitting_meV": 1, "conduction_spin_splitting_meV": 0}, "structure": {"cell": {"a": 7.069, "b": 16.252, "c": 8.561, "beta": 101.01}, "sites": [["C", "4a", 0, 0.0382, 0], ["C", "4a", 0.0105, 0.1872, 0.7966], ["C", "4a", 0.0345, 0.4048, 0.9088], ["C", "4a", 0.1502, 0.1199, 0.2715], ["C", "4a", 0.1884, 0.1605, 0.9134], ["C", "4a", 0.1964, 0.0769, 0.0035], ["C", "4a", 0.2146, 0.1378, 0.4319], ["C", "4a", 0.2288, 0.3639, 0.4383], ["C", "4a", 0.2782, 0.0901, 0.1779], ["C", "4a", 0.3067, 0.323, 0.3052], ["C", "4a", 0.4066, 0.1251, 0.5005], ["C", "4a", 0.451, 0.357, 0.6921], ["C", "4a", 0.4703, 0.0777, 0.248], ["H", "4a", 0.014, 0.016, 0.5768], ["H", "4a", 0.043, 0.2403, 0.7286], ["H", "4a", 0.0709, 0.4449, 0.6767], ["H", "4a", 0.1129, 0.162, 0.5004], ["H", "4a", 0.1238, 0.4112, 0.3887], ["H", "4a", 0.1851, 0.4127, 0.9627], ["H", "4a", 0.1543, 0.3175, 0.4961], ["H", "4a", 0.2208, 0.2115, 0.9983], ["H", "4a", 0.2069, 0.2781, 0.2413], ["H", "4a", 0.2873, 0.0339, 0.9531], ["H", "4a", 0.3064, 0.1624, 0.8478], ["H", "4a", 0.4566, 0.1395, 0.625], ["H", "4a", 0.4298, 0.4801, 0.3808], ["O", "4a", 0.3642, 0.2998, 0.7415], ["O", "4a", 0.3938, 0.3739, 0.1998], ["N", "4a", 0.3779, 0.4005, 0.5578]], "relaxed_in": "r²SCAN+rVV10", "starting_structure": "a measured one from the Crystallography Open Database"}, "ground_state": {"method": "r²SCAN+rVV10", "program": "dft", "energy_above_hull_meV_per_atom": 212, "magnetic_order": "none"}, "notes_on_the_results": {"notes": ["Without the coupling, neither edge is a threefold level that lies clear of the other bands, so no split-off energy is given.", "Spins at the valence edge: the band's two branches lie 1.3 meV apart. The edge is a valley away from the k-points at which time reversal makes them meet, so it has no linear coefficient.", "Spins at the conduction edge: the band's two branches lie within 1 meV of each other. The edge lies 0.137 Å⁻¹ from the zone-boundary point k = (0, 1, 0.5), where time reversal makes them meet, and 11 meV lower than the band there. That is more than the splitting, so the edge has been moved by something else, and no linear coefficient describes it."]}, "run_times": {"this_property": ["r²SCAN single point, 2 runs (58 atoms): 15 s (24 k-points) and 23 s (96 k-points) on 16 vCPUs (Intel Xeon).", "r²SCAN single point with band energies, 2 runs (58 atoms, 24 k-points): 21 s (bands at 35 k-points) and 37 s (bands at 65 k-points) on 16 vCPUs (Intel Xeon).", "r²SCAN+SOC single point with band energies (58 atoms, 24 k-points, with a search for the band edges over many further k-points): 96 s on 16 vCPUs (Intel Xeon).", "Together these used 51 vCPU-minutes."]}}